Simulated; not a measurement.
{"formula": "Li3FeO4", "space_group": "P2/c", "property": "altermagnetism and spin splitting", "method": {"name": "r²SCAN+U (U = 2.5 eV on Fe)", "program": "dft", "known_error": "Its classing of a given order agreed with a second analysis for all 137 antiferromagnets in our tests, so it is as sure as the calculated order and structure."}, "notes": ["These values belong to the calculated collinear order, which may well not be the real one, and another order would have others.", "The remaining notes are on the crystal's structure and ground state.", "In our tests on oxides, the gap in r²SCAN with a U missed measured ones by 0.5 eV on average, and was about as often too wide as too narrow.", "r²SCAN+U can choose the wrong magnetic order, or give one to a crystal that really has none."], "structure": {"cell": {"a": 4.996, "b": 5.715, "c": 4.882, "beta": 110.26}, "sites": [["Li", "2e", 0, 0.1182, 0.25], ["Li", "2e", 0, 0.6318, 0.25], ["Li", "2f", 0.5, 0.8816, 0.25], ["Fe", "2f", 0.5, 0.3605, 0.25], ["O", "4g", 0.2625, 0.1486, 0.0284], ["O", "4g", 0.2833, 0.3921, 0.4916]], "relaxed_in": "r²SCAN+U (U = 2.5 eV on Fe)", "starting_structure": "a calculated one from the Open Quantum Materials Database"}, "values": {"is_altermagnet": false, "largest_spin_moment_within_a_sphere_μB": 2.56}, "ground_state": {"method": "r²SCAN+U", "program": "dft", "energy_above_hull_meV_per_atom": 0, "magnetic_order": "antiferromagnetic"}, "notes_on_the_results": {"notes": ["In the calculated order, spins are opposed in all of the Fe–Fe pairs at 2.92 Å. The real crystal's pattern can be another.", "It isn't an altermagnet, since an inversion takes one spin's atoms to the other's, which makes the two spins' bands the same at every k-point. None of the orders that were searched is one."]}}